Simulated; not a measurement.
{"formula": "Zn3(AsO4)2·4H2O", "space_group": "P-1", "property": "effective masses", "method": {"name": "r²SCAN without spin–orbit coupling or phonons, as the bare bands' conductivity masses, averaged over each edge's carriers at 300 K", "program": "The DFT code and BoltzTraP2 26.3.1", "known_error": "We have no test on bands as narrow as its holes', whose masses depend strongly on the functional, and whose real carriers often hop as small polarons, while in our tests the electrons' masses of 12 semiconductors were 8% off HSE06's."}, "notes": ["A carrier's mass is the harmonic mean over directions.", "The distance to the next band is the least at one k-point, among the states within 0.1 eV of the edge.", "Coordinates of k are in the reciprocal axes of the conventional cell.", "The remaining notes are on the crystal's structure and ground state.", "The gap in r²SCAN is typically 20 to 30% too narrow, by our tests."], "caution": "Some of these results are doubtful; see the notes after them.", "structure": {"cell": {"a": 5.412, "b": 5.945, "c": 7.604, "alpha": 92.82, "beta": 94.98, "gamma": 90.96}, "sites": [["Zn", "1a", 0, 0, 0], ["Zn", "2i", 0.3133, 0.2407, 0.3979], ["H", "2i", 0.2462, 0.3949, 0.0312], ["H", "2i", 0.2481, 0.7692, 0.7734], ["H", "2i", 0.264, 0.3005, 0.8342], ["H", "2i", 0.3972, 0.7716, 0.9605], ["As", "2i", 0.164, 0.7391, 0.3696], ["O", "2i", 0.1395, 0.3052, 0.6065], ["O", "2i", 0.1894, 0.9732, 0.2486], ["O", "2i", 0.2291, 0.7617, 0.901], ["O", "2i", 0.2778, 0.5147, 0.2622], ["O", "2i", 0.2747, 0.2587, 0.9583], ["O", "2i", 0.33, 0.8031, 0.5645]], "relaxed_in": "r²SCAN", "starting_structure": "a calculated one from the Materials Project"}, "values": {"electron_mass_mₑ": 0.44, "electron_masses_by_direction_mₑ": {"at 9° from b": 0.4, "at 9° from the normal to the bc plane": 0.42, "at 4° from the normal to the ab plane": 0.49}, "electron_density_of_states_mass_mₑ": 0.43, "effective_density_of_conduction_states_at_300_K_per_cm3": 7.1e+18, "conduction_bottom_at": "Γ", "distance_to_the_next_conduction_band_eV": 2.34, "hole_mass_mₑ": 6.2, "hole_masses_by_direction_mₑ": {"at 5° from the normal to the ab plane": 2.8, "at 11° from a": 13, "at 10° from the normal to the ac plane": 21}, "hole_density_of_states_mass_mₑ": 11, "effective_density_of_valence_states_at_300_K_per_cm3": 9.4e+20, "valence_top_at": "near k = (0.28, 0.17, −0.06)", "distance_to_the_next_valence_band_eV": 0.01}, "ground_state": {"method": "r²SCAN", "program": "dft", "energy_above_hull_meV_per_atom": 0, "magnetic_order": "none"}, "notes_on_the_results": {"notes": ["HSE06 puts the valence top at zone-boundary point k = (0.5, −0.5, 0), so the holes' masses may differ from these."]}, "run_times": {"this_property": ["r²SCAN single point with band energies, 5 runs (25 atoms, 40 k-points): from 9 s (bands at 114 k-points) to 19 s (bands at 320 k-points) on 16 vCPUs (AMD EPYC), summing to 70 s.", "r²SCAN single point with band energies (25 atoms, 40 k-points, bands at 1 k-point): 14 s on 4 vCPUs (AMD EPYC).", "BoltzTraP2, band interpolation and Boltzmann transport (25 atoms, 7 bands, 627 irreducible k-points): 8 s on 4 vCPUs (AMD EPYC).", "Together these used 20 vCPU-minutes."]}}